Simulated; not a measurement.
{"formula": "GaAl2N3", "space_group": "Cc", "property": "elastic stiffness", "method": {"name": "r²SCAN, from the stresses under strains of about 1% with the atoms relaxed, at 0 K", "program": "dft", "known_error": "In our tests of r²SCAN on semiconductors and insulators without moments, the bulk modulus was typically 6% from the measured one (167 crystals), and the shear modulus 4%, mostly too high (57)."}, "notes": ["The constants are the independent ones, in Voigt's notation, with x along a and y in the plane of a and b.", "The first three moduli are a polycrystal's, as Hill's means of Reuss's and Voigt's bounds, and they give the sound speeds and the Debye temperature. The hydrostatic bulk modulus is a single crystal's, in the limit of zero pressure. The minimum conductivity is Cahill's estimate of what vibrations alone would carry in the same solid fully disordered, at high temperature, and isn't the crystal's.", "An elastically stable crystal can still have unstable vibrations.", "The remaining notes are on the crystal's structure and ground state.", "The gap in r²SCAN is typically 20 to 30% too narrow, by our tests."], "values": {"bulk_modulus_GPa": 206, "shear_modulus_GPa": 125, "young_modulus_GPa": 312, "poisson_ratio": 0.25, "elastically_stable": true, "elastic_constants_GPa": {"C11": 412, "C12": 121, "C13": 83.9, "C22": 412, "C23": 84.2, "C33": 450, "C44": 108, "C55": 108, "C66": 145, "C15": 52.8, "C25": -52.6, "C35": -0.5, "C46": -53.0}, "density_g_per_cm3": 4.27, "hydrostatic_bulk_modulus_GPa": 206, "bulk_modulus_bounds_GPa": [206, 206], "shear_modulus_bounds_GPa": [112, 138], "universal_anisotropy_index": 1.2, "bulk_over_shear_modulus": 1.65, "young_moduli_along_x_y_z_GPa": [324, 324, 423], "linear_compressibilities_along_x_y_z_per_TPa": [1.62, 1.62, 1.62], "longitudinal_sound_speed_km_per_s": 9.34, "transverse_sound_speed_km_per_s": 5.41, "mean_sound_speed_km_per_s": 6.0, "debye_temperature_K": 810, "minimum_lattice_thermal_conductivity_W_per_m_K": 2.3}, "structure": {"cell": {"a": 5.403, "b": 9.359, "c": 5.404, "beta": 109.48}, "sites": [["Ga", "4a", 0, 0.0844, 0], ["Al", "4a", 0, 0.2512, 0.4998], ["Al", "4a", 0.4993, 0.0831, 0.4998], ["N", "4a", 0.3692, 0.4123, 0.118], ["N", "4a", 0.3716, 0.245, 0.6281], ["N", "4a", 0.3837, 0.083, 0.1286]], "relaxed_in": "r²SCAN", "starting_structure": "a calculated one from the Alexandria database"}, "ground_state": {"method": "r²SCAN", "program": "dft", "energy_above_hull_meV_per_atom": 18, "magnetic_order": "none"}, "notes_on_the_results": {"notes": ["The remaining notes are on the crystal's structure and ground state.", "Another structure of this formula, one from the Materials Project in space group Cm, lies 12 meV per atom below the crystal."]}, "run_times": {"this_property": ["r²SCAN relaxation in a fixed cell for the elastic constants, 8 runs (12 atoms, 135 k-points, 4 steps): 10 to 17 s each on 16 vCPUs (AMD EPYC), summing to 1.8 min."]}}